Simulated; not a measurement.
{"formula": "Rb2FeTe3O12", "space_group": "R-3m", "property": "refractive index and optical absorption", "method": {"name": "r²SCAN by independent particles, moved to HSE06's gap, without excitons, local fields, phonons or spin–orbit coupling", "program": "dft", "known_error": "We have no test on magnets, and in our tests on 54 other crystals with direct gaps over 1.2 eV, it missed the refractive index measured below the gap by 3% on average."}, "notes": ["HSE06 can hold up moments and open a false gap in a compound that is really a metal, as many with one d electron or a mixed valence are.", "The onsets share the error of HSE06's gap. In our tests on 44 magnetic insulators of 3d metals, HSE06 missed the measured gap, mostly an edge of absorption, by 0.7 eV on average, and was usually too wide.", "The remaining notes are on the crystal's structure and ground state.", "r²SCAN can choose the wrong magnetic order, or give one to a crystal that really has none."], "caution": "Some of these results are doubtful; see the notes after them.", "values": {"refractive_index_at_long_wavelengths": 2.09, "electronic_permittivity": 4.36, "refractive_index_at_589_nm": 2.24, "refractive_index_at_589_nm_by_polarisation": {"across c": 2.12, "along c": 2.46}, "birefringence_at_long_wavelengths": 0.131, "birefringence_at_589_nm": 0.431, "abbe_number": null, "onset_of_direct_absorption_at_1_per_μm_eV": 1.51, "onset_above_band_gap_eV": 0.15, "onset_of_direct_absorption_at_10_per_μm_eV": 3.02, "direct_absorption_at_589_nm_per_μm": 0.39, "efficiency_of_an_ideal_solar_cell_0.5_μm_thick_by_direct_absorption_percent": 23.7}, "structure": {"cell": {"a": 7.174, "c": 17.195}, "sites": [["Rb", "6c", 0, 0, 0.3694], ["Fe", "3a", 0, 0, 0], ["Te", "9d", 0.5, 0, 0.5], ["O", "18h", 0.1285, 0.8715, 0.939], ["O", "18h", 0.1314, 0.8686, 0.1939]], "relaxed_in": "r²SCAN", "starting_structure": "a guess, made by putting other elements into another crystal's structure, and relaxing or resizing it with learned potentials"}, "ground_state": {"method": "r²SCAN", "program": "dft", "energy_above_hull_meV_per_atom": 0, "magnetic_order": "antiferromagnetic"}, "notes_on_the_results": {"notes": ["Every transition is moved up by 1.09 eV, which makes the least direct gap 1.39 eV, as in HSE06. The band gap in HSE06 is 1.36 eV, and without phonons nothing is absorbed between the two.", "The transition across r²SCAN's least direct gap is forbidden or nearly so: its Kane energy 2|p|²/m is under 0.01 eV. No transition at that point up to 3.0 eV higher has a mean Kane energy of 1 eV.", "Some polarisation reaches 1 per μm at 1.45 eV, and each has done so by 2.18 eV. But they don't all reach it at once until 2.38 eV. By axis, it is first reached at 1.47 eV across c and 2.17 eV along c.", "Up to 8 eV, the mean ε₂, smoothed by 0.1 eV, has peaks of 0.76 at 1.8 eV, 1.1 at 2.5 eV, 3.8 at 3.5 eV and 2.6 at 4.7 eV.", "Light of 589 nm lies above the direct gap, so the index there is the real part of a complex one, which we haven't tested and which can change fast with the wavelength. The mean index rises by 0.1989 from 656 to 486 nm, for an Abbe number of 6.3, which doesn't count, since the crystal absorbs at or near those wavelengths.", "Sunlight (AM1.5G) offers 34.4 mA/cm² above the band gap of 1.36 eV, of which a film 500 nm thick on a mirror, with no reflection at its front, absorbs 24.5. With only the radiative loss of a perfect absorber with that gap, a film's efficiency would be 23.7%. That is as uncertain as the absorption near the edge.", "The shift exceeds the gap that it corrects, so the strength of the absorption near the edge is uncertain. Where that absorption is strong, the index is uncertain too, even at long wavelengths. In a magnet one shift for all transitions is crude, and those within an ion's own shell, which colour many such crystals, are missing. Its magnetic order, with its orbitals, has less symmetry than the given structure, and so adds to any difference between polarisations. Domains, or warmth, would average that part out. If p, d or f levels of Te form a band edge, spin–orbit coupling mixes them, which can brighten a weak or forbidden transition, though not one that parity forbids, and can shrink the spread between polarisations.", "The order of its spins splits polarisations that the given structure makes alike, so the spread of the onsets is unsure, and the birefringence may owe something to that order.", "The remaining notes are on the crystal's structure and ground state.", "A distortion to a lower symmetry strains the crystal by up to 1.5% and shifts atoms by up to 0.06 Å, which is averaged out in the structure that is given.", "The ground state's band edges weren't searched for again with spin–orbit coupling, so its gap with that may be too wide.", "Without a U, the gap in r²SCAN of a compound with moments on an open d shell can be several times too narrow."]}, "run_times": {"this_property": ["HSE06 single point with band energies (36 atoms, 15 k-points, bands at 5 k-points, spin-polarised): 77 s on 16 vCPUs (Intel Xeon).", "r²SCAN single point with independent-particle optics (36 atoms, 75 k-points, 273 bands, k·p interpolation between the k-points, spin-polarised): 4.0 min on 16 vCPUs (Intel Xeon).", "r²SCAN single point with independent-particle optics (36 atoms, 75 k-points, 1 k-point for the optics, 52 empty bands, spin-polarised): 88 s on 16 vCPUs (Intel Xeon).", "Together these used 1.8 vCPU-hours."]}}